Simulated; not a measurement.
{"material": "amorphous Ta₆₃La₃₇ oxide", "nominal_atomic_percent": {"La": 11.82, "O": 68.05, "Ta": 20.13}, "how_its_cells_were_made": "The learned potential PET-MAD-S 1.6 cooled 6 melts of about 100 atoms (starting temperature 4200 to 4500 K) at 93 to 98 K/ps, with its pressure corrected to DFT's, to 45% of their starting temperature, and then to 300 K in a few ps. VASP, in r²SCAN+rVV10 without spin, then relaxed each glass's atoms and volume at 0 K. Springs kept the hot anions from pairing. So fast a quench leaves more disorder than a real glass has, and the composition may really crystallise or unmix.", "cell": "Number 5 of 6. One cell's values scatter about the glass's.", "atoms_in_the_cell": {"La": 11, "O": 69, "Ta": 21}, "structure": {"method": "A learned potential's quench, last relaxed in r²SCAN+rVV10 by our DFT code.", "cubic_cell_side_angstrom": 11.323, "positions_angstrom": {"La": [[9.25, 11.02, 0.85], [2.37, 6.26, 4.02], [8.16, 6.07, 10.04], [2.2, 2.46, 5.3], [2.5, 2.81, 1.52], [10.4, 11.16, 7.72], [2.58, 6.5, 10.48], [0.03, 9.16, 3.3], [6.51, 9.46, 8.23], [4.04, 9.58, 4.92], [8.04, 9.52, 4.72]], "O": [[5.09, 2.79, 5.42], [4.8, 6.0, 6.24], [10.0, 4.14, 6.67], [0.74, 2.47, 10.19], [4.49, 7.44, 3.96], [3.28, 1.29, 0.03], [10.15, 4.71, 11.03], [9.36, 2.5, 3.77], [3.2, 0.41, 5.93], [8.69, 9.25, 7.24], [5.88, 11.16, 4.61], [0.05, 1.31, 5.79], [3.23, 7.18, 8.25], [1.37, 4.78, 5.54], [10.46, 2.2, 0.93], [10.22, 10.36, 5.11], [8.56, 1.88, 10.79], [9.37, 7.05, 0.78], [0.23, 6.57, 7.28], [0.53, 6.93, 0.06], [3.68, 4.53, 8.53], [3.28, 3.95, 3.68], [6.05, 7.34, 8.78], [8.74, 6.29, 7.62], [4.28, 1.62, 2.86], [0.74, 4.44, 1.68], [2.48, 8.77, 3.02], [9.66, 4.85, 2.47], [7.49, 2.6, 7.02], [4.78, 10.85, 9.43], [3.55, 6.4, 1.64], [4.86, 10.05, 2.51], [3.36, 8.7, 0.15], [0.1, 9.05, 7.33], [9.92, 1.94, 8.68], [7.27, 7.47, 3.56], [5.95, 0.59, 0.67], [8.63, 3.91, 9.12], [7.25, 5.86, 0.97], [1.38, 8.47, 9.51], [1.06, 4.87, 9.01], [1.45, 3.01, 7.45], [7.66, 11.18, 2.64], [2.77, 4.09, 10.94], [3.98, 9.5, 7.34], [8.31, 0.69, 5.44], [2.15, 8.24, 5.79], [5.01, 3.75, 1.49], [5.62, 0.45, 7.05], [6.21, 8.35, 5.83], [9.79, 7.73, 5.27], [5.75, 7.66, 1.49], [7.33, 5.27, 5.5], [0.78, 2.48, 3.38], [9.79, 7.74, 9.45], [7.91, 0.15, 8.67], [10.46, 10.39, 9.95], [1.92, 10.66, 8.08], [6.07, 2.28, 9.69], [6.62, 2.08, 3.62], [3.47, 1.73, 8.78], [7.7, 9.1, 0.26], [5.04, 5.74, 10.63], [5.73, 5.21, 3.4], [0.33, 6.85, 2.87], [11.05, 9.37, 0.92], [10.68, 0.16, 2.84], [9.03, 8.97, 2.6], [6.51, 4.88, 8.1]], "Ta": [[3.6, 0.11, 7.74], [10.13, 0.86, 4.51], [5.88, 0.38, 2.62], [2.09, 8.65, 7.64], [0.41, 4.71, 7.14], [4.9, 5.93, 8.1], [5.37, 5.63, 1.1], [10.57, 3.2, 2.51], [8.11, 4.57, 7.03], [10.89, 5.96, 1.4], [9.96, 7.78, 7.08], [3.95, 8.41, 1.8], [5.13, 3.39, 3.51], [4.88, 1.04, 10.52], [6.07, 6.7, 4.81], [10.2, 2.95, 10.38], [2.27, 3.32, 9.29], [7.82, 7.85, 1.61], [6.48, 1.43, 5.67], [7.83, 1.96, 8.98], [11.08, 8.67, 10.47]]}}, "density": {"method": "The volume that VASP's r²SCAN+rVV10 gave after the learned potential's quench.", "known_error": "It was 4% from the measured density (root mean square) in 45 oxide glasses and dense films.", "g_per_cm3": 7.36}, "thermal_conductivity": {"method": "Calculated by the harmonic theory of Allen and Feldman, in r²SCAN+rVV10 without spin, by our plane-wave PAW DFT code. That relaxed the cell's atoms again at its volume, to 0.003 eV/Å, and found its force constants by perturbation theory, at 500 eV and Γ. They were interpolated to 4×4×4 wavevectors, with the long-ranged forces of the Born charges. A mode's diffusivity sums its couplings to the others by the heat flux, and we gave that sum's delta function a Gaussian's standard deviation of 1 meV, which is four spacings of the lower half of the modes. The modes have Bose–Einstein statistics, and the structure is frozen at every temperature. Anharmonicity, the long free paths of sound waves, any electrons' heat and a film's interfaces are left out.", "known_error": "It usually reads low, and it failed its check on films. For about 55 bulk oxide glasses at room temperature, it gave a median 0.8 of the measured value, and 0.65 to 1.1 for eight in ten. About a quarter of those were measured as diffusivities, which we multiplied by our own heat capacities. For 19 oxide and nitride films the median was 0.8 too, but that range was 0.5 to 1.6, and it predicted the changes between one laboratory's films no better than assuming none. In–Zn and In–Ga–Zn oxides read 0.45 to 0.75, and no oxide of Hf or Zr could be checked. Other temperatures are nearly unchecked, and the cold values can be much lower still, as Si₃N₄'s was at 100 K.", "at_300_k_w_per_m_k": 0.639, "along_x_y_and_z_at_300_k_w_per_m_k": [0.642, 0.648, 0.627], "by_temperature_w_per_m_k": {"100 K": 0.339, "150 K": 0.453, "200 K": 0.536, "250 K": 0.595, "300 K": 0.639, "400 K": 0.694, "500 K": 0.725, "600 K": 0.744}}, "dielectric_response": {"method": "Perturbation theory in r²SCAN+rVV10 by our DFT code, on a shifted 2×2×2 mesh, with the ions' part from the harmonic modes at Γ. One soft mode can dominate that part in a cell.", "known_error": "These weren't themselves checked against measurements. In 356 oxide cells both constants were a median 2% above those of a method in VASP, whose static constant erred by about 25% against measured oxides. That one was 1.6 to 1.8 times too high for five of nine films with much La or Zr, and only 0.4 to 0.6 of the four highest measured constants, those of Nb₂O₅, SrTa₂O₆, LaLuO₃ and a bismuth borate.", "electronic_dielectric_constant": 4.22, "static_dielectric_constant": 21.1, "mean_born_charges_e": {"La": 4.35, "O": -2.49, "Ta": 5.89}}, "run_times": ["r²SCAN+rVV10 relaxation, perturbation theory with a field and Allen–Feldman sums in our DFT code (101 atoms): 694 s on 16 vCPUs (AMD EPYC)."]}